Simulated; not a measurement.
{"series": "Core levels after adsorption of BuSH on bare oxides", "what_changes": "the oxide", "about": "These values are gathered from the members' own records, and the series may have further members that aren't given here. A pair of members is compared in the methods that have both. The methods disagree on it if two put it in opposite orders, each by more than any stated margin, and it's otherwise too close to tell if one is within that margin. Signs are counted likewise. A percentage is null where the mean size is within the margin. Agreement between methods doesn't show that they're right.", "quantities": [{"quantity": "S 2p3/2 binding energy from the clean face's vacuum level, in eV", "methods_and_checks": ["Plane-wave PAW DFT in VASP 6.6.1, as the difference of total energies with and without a core hole, corrected on a surface for the hole's periodic images. Each functional takes the same structure, which r²SCAN+rVV10 in our DFT code relaxed, mostly from a learned potential's proposal. Each element's binding energies are tied to one measured line, so the functionals' agreement on their size shows little, and it's their changes between members that test them. The runs have a frozen core, and on our test molecules r²SCAN's 2p shifts of Al, Si, P and S were on average 6 to 7% larger than all-electron PySCF's, by up to 0.6 eV, and some metals' were off by as large a share or more. A small shift whose initial- and final-state parts nearly cancel can be off by a larger one. A member with unlike atoms of an element gives the sort that its note names. Unless the quantity names an element, that atom can be of another element from one member to the next, as the one that binds comes first. Outside metals each face has its own zero, its vacuum level, so a change of binding energy between faces includes that of their potentials, and spectra wouldn't show it as it stands. Members can differ in their site and coverage, and their own records have the known errors."], "members": [{"member": "bare anatase TiO₂(101)", "note": "2p3/2 of S in BuSH, bonded to H and C, and to Ti of the surface; its sort is unchecked against measurements", "r²SCAN": 168.88, "HSE06": 168.97, "PBEsol": 168.83}, {"member": "bare monoclinic ZrO₂(-111)", "note": "2p3/2 of S in BuSH, bonded to H and C, and to Zr of the surface; its sort is unchecked against measurements", "r²SCAN": 168.31, "HSE06": 168.39, "PBEsol": 168.32}, {"member": "bare monoclinic HfO₂(-111)", "note": "2p3/2 of S in BuSH, bonded to H and C, and to Hf of the surface; its sort is unchecked against measurements", "r²SCAN": 168.41, "HSE06": 168.47, "PBEsol": 168.41}], "agreement": {"margin": 0.1, "all methods": {"on_each_member's_sign": {"agree": 3, "disagree": 0}, "on_each_pair's_order": {"agree": 2, "disagree": 0, "too_close_to_tell": 1}}, "HSE06 against r²SCAN": {"on_each_member's_sign": {"agree": 3, "disagree": 0}, "on_each_pair's_order": {"agree": 2, "disagree": 0, "too_close_to_tell": 1}, "mean_difference": 0.0767, "mean_absolute_difference_as_percent_of_the_mean_size": 0.0, "mean_absolute_difference_in_changes_between_members_as_percent_of_their_mean_size": 5.3}, "PBEsol against r²SCAN": {"on_each_member's_sign": {"agree": 3, "disagree": 0}, "on_each_pair's_order": {"agree": 2, "disagree": 0, "too_close_to_tell": 1}, "mean_difference": -0.0133, "mean_absolute_difference_as_percent_of_the_mean_size": 0.0, "mean_absolute_difference_in_changes_between_members_as_percent_of_their_mean_size": 10.5}}}, {"quantity": "shift from free BuSH's S bonded to H and C, in eV", "methods_and_checks": ["Plane-wave PAW DFT in VASP 6.6.1, as the difference of total energies with and without a core hole, corrected on a surface for the hole's periodic images. Each functional takes the same structure, which r²SCAN+rVV10 in our DFT code relaxed, mostly from a learned potential's proposal. Each element's binding energies are tied to one measured line, so the functionals' agreement on their size shows little, and it's their changes between members that test them. The runs have a frozen core, and on our test molecules r²SCAN's 2p shifts of Al, Si, P and S were on average 6 to 7% larger than all-electron PySCF's, by up to 0.6 eV, and some metals' were off by as large a share or more. A small shift whose initial- and final-state parts nearly cancel can be off by a larger one. A member with unlike atoms of an element gives the sort that its note names. Unless the quantity names an element, that atom can be of another element from one member to the next, as the one that binds comes first. Outside metals each face has its own zero, its vacuum level, so a change of binding energy between faces includes that of their potentials, and spectra wouldn't show it as it stands. Members can differ in their site and coverage, and their own records have the known errors."], "members": [{"member": "bare anatase TiO₂(101)", "note": "2p3/2 of S in BuSH, bonded to H and C, and to Ti of the surface; counted from free BuSH's S bonded to H and C; its sort is unchecked against measurements", "r²SCAN": -0.17, "HSE06": -0.1, "PBEsol": -0.25}, {"member": "bare monoclinic ZrO₂(-111)", "note": "2p3/2 of S in BuSH, bonded to H and C, and to Zr of the surface; counted from free BuSH's S bonded to H and C; its sort is unchecked against measurements", "r²SCAN": -0.73, "HSE06": -0.68, "PBEsol": -0.76}, {"member": "bare monoclinic HfO₂(-111)", "note": "2p3/2 of S in BuSH, bonded to H and C, and to Hf of the surface; counted from free BuSH's S bonded to H and C; its sort is unchecked against measurements", "r²SCAN": -0.63, "HSE06": -0.59, "PBEsol": -0.67}], "agreement": {"margin": 0.1, "all methods": {"on_each_member's_sign": {"agree": 2, "disagree": 0, "too_close_to_tell": 1}, "on_each_pair's_order": {"agree": 2, "disagree": 0, "too_close_to_tell": 1}}, "HSE06 against r²SCAN": {"on_each_member's_sign": {"agree": 2, "disagree": 0, "too_close_to_tell": 1}, "on_each_pair's_order": {"agree": 2, "disagree": 0, "too_close_to_tell": 1}, "mean_difference": 0.0533, "mean_absolute_difference_as_percent_of_the_mean_size": 10.5, "mean_absolute_difference_in_changes_between_members_as_percent_of_their_mean_size": 5.4}, "PBEsol against r²SCAN": {"on_each_member's_sign": {"agree": 3, "disagree": 0}, "on_each_pair's_order": {"agree": 2, "disagree": 0, "too_close_to_tell": 1}, "mean_difference": -0.05, "mean_absolute_difference_as_percent_of_the_mean_size": 9.8, "mean_absolute_difference_in_changes_between_members_as_percent_of_their_mean_size": 8.9}}}, {"quantity": "C 1s binding energy from the clean face's vacuum level, in eV", "methods_and_checks": ["Plane-wave PAW DFT in VASP 6.6.1, as the difference of total energies with and without a core hole, corrected on a surface for the hole's periodic images. Each functional takes the same structure, which r²SCAN+rVV10 in our DFT code relaxed, mostly from a learned potential's proposal. Each element's binding energies are tied to one measured line, so the functionals' agreement on their size shows little, and it's their changes between members that test them. The runs have a frozen core, and on our test molecules r²SCAN's 2p shifts of Al, Si, P and S were on average 6 to 7% larger than all-electron PySCF's, by up to 0.6 eV, and some metals' were off by as large a share or more. A small shift whose initial- and final-state parts nearly cancel can be off by a larger one. A member with unlike atoms of an element gives the sort that its note names. Unless the quantity names an element, that atom can be of another element from one member to the next, as the one that binds comes first. Outside metals each face has its own zero, its vacuum level, so a change of binding energy between faces includes that of their potentials, and spectra wouldn't show it as it stands. Members can differ in their site and coverage, and their own records have the known errors."], "members": [{"member": "bare anatase TiO₂(101)", "note": "1s of C in BuSH, bonded to 2 H, C and S; its sort is unchecked against measurements", "r²SCAN": 290.9, "HSE06": 290.98, "PBEsol": 290.87}, {"member": "bare monoclinic ZrO₂(-111)", "note": "1s of C in BuSH, bonded to 2 H, C and S; its sort is unchecked against measurements", "r²SCAN": 290.7, "HSE06": 290.77, "PBEsol": 290.67}, {"member": "bare monoclinic HfO₂(-111)", "note": "1s of C in BuSH, bonded to 2 H, C and S; its sort is unchecked against measurements", "r²SCAN": 290.78, "HSE06": 290.84, "PBEsol": 290.74}], "agreement": {"margin": 0.1, "all methods": {"on_each_member's_sign": {"agree": 3, "disagree": 0}, "on_each_pair's_order": {"agree": 2, "disagree": 0, "too_close_to_tell": 1}}, "HSE06 against r²SCAN": {"on_each_member's_sign": {"agree": 3, "disagree": 0}, "on_each_pair's_order": {"agree": 2, "disagree": 0, "too_close_to_tell": 1}, "mean_difference": 0.07, "mean_absolute_difference_as_percent_of_the_mean_size": 0.0, "mean_absolute_difference_in_changes_between_members_as_percent_of_their_mean_size": 10.0}, "PBEsol against r²SCAN": {"on_each_member's_sign": {"agree": 3, "disagree": 0}, "on_each_pair's_order": {"agree": 2, "disagree": 0, "too_close_to_tell": 1}, "mean_difference": -0.0333, "mean_absolute_difference_as_percent_of_the_mean_size": 0.0, "mean_absolute_difference_in_changes_between_members_as_percent_of_their_mean_size": 5.0}}}, {"quantity": "shift from free BuSH's C bonded to 2 H, C and S, in eV", "methods_and_checks": ["Plane-wave PAW DFT in VASP 6.6.1, as the difference of total energies with and without a core hole, corrected on a surface for the hole's periodic images. Each functional takes the same structure, which r²SCAN+rVV10 in our DFT code relaxed, mostly from a learned potential's proposal. Each element's binding energies are tied to one measured line, so the functionals' agreement on their size shows little, and it's their changes between members that test them. The runs have a frozen core, and on our test molecules r²SCAN's 2p shifts of Al, Si, P and S were on average 6 to 7% larger than all-electron PySCF's, by up to 0.6 eV, and some metals' were off by as large a share or more. A small shift whose initial- and final-state parts nearly cancel can be off by a larger one. A member with unlike atoms of an element gives the sort that its note names. Unless the quantity names an element, that atom can be of another element from one member to the next, as the one that binds comes first. Outside metals each face has its own zero, its vacuum level, so a change of binding energy between faces includes that of their potentials, and spectra wouldn't show it as it stands. Members can differ in their site and coverage, and their own records have the known errors."], "members": [{"member": "bare anatase TiO₂(101)", "note": "1s of C in BuSH, bonded to 2 H, C and S; counted from free BuSH's C bonded to 2 H, C and S; its sort is unchecked against measurements", "r²SCAN": -0.38, "HSE06": -0.33, "PBEsol": -0.46}, {"member": "bare monoclinic ZrO₂(-111)", "note": "1s of C in BuSH, bonded to 2 H, C and S; counted from free BuSH's C bonded to 2 H, C and S; its sort is unchecked against measurements", "r²SCAN": -0.58, "HSE06": -0.54, "PBEsol": -0.66}, {"member": "bare monoclinic HfO₂(-111)", "note": "1s of C in BuSH, bonded to 2 H, C and S; counted from free BuSH's C bonded to 2 H, C and S; its sort is unchecked against measurements", "r²SCAN": -0.5, "HSE06": -0.47, "PBEsol": -0.59}], "agreement": {"margin": 0.1, "all methods": {"on_each_member's_sign": {"agree": 3, "disagree": 0}, "on_each_pair's_order": {"agree": 2, "disagree": 0, "too_close_to_tell": 1}}, "HSE06 against r²SCAN": {"on_each_member's_sign": {"agree": 3, "disagree": 0}, "on_each_pair's_order": {"agree": 2, "disagree": 0, "too_close_to_tell": 1}, "mean_difference": 0.04, "mean_absolute_difference_as_percent_of_the_mean_size": 8.2, "mean_absolute_difference_in_changes_between_members_as_percent_of_their_mean_size": 10.0}, "PBEsol against r²SCAN": {"on_each_member's_sign": {"agree": 3, "disagree": 0}, "on_each_pair's_order": {"agree": 2, "disagree": 0, "too_close_to_tell": 1}, "mean_difference": -0.0833, "mean_absolute_difference_as_percent_of_the_mean_size": 17.1, "mean_absolute_difference_in_changes_between_members_as_percent_of_their_mean_size": 5.0}}}, {"quantity": "shift from free BuSH's C bonded to 2 H and 2 C, in eV", "methods_and_checks": ["Plane-wave PAW DFT in VASP 6.6.1, as the difference of total energies with and without a core hole, corrected on a surface for the hole's periodic images. Each functional takes the same structure, which r²SCAN+rVV10 in our DFT code relaxed, mostly from a learned potential's proposal. Each element's binding energies are tied to one measured line, so the functionals' agreement on their size shows little, and it's their changes between members that test them. The runs have a frozen core, and on our test molecules r²SCAN's 2p shifts of Al, Si, P and S were on average 6 to 7% larger than all-electron PySCF's, by up to 0.6 eV, and some metals' were off by as large a share or more. A small shift whose initial- and final-state parts nearly cancel can be off by a larger one. A member with unlike atoms of an element gives the sort that its note names. Unless the quantity names an element, that atom can be of another element from one member to the next, as the one that binds comes first. Outside metals each face has its own zero, its vacuum level, so a change of binding energy between faces includes that of their potentials, and spectra wouldn't show it as it stands. Members can differ in their site and coverage, and their own records have the known errors."], "members": [{"member": "bare anatase TiO₂(101)", "note": "1s of C in BuSH, bonded to 2 H and 2 C; counted from free BuSH's C bonded to 2 H and 2 C (the mean of 2 such atoms, at 290.67 eV in r²SCAN); its sort is unchecked against measurements", "r²SCAN": -0.46, "HSE06": -0.41, "PBEsol": -0.54}, {"member": "bare monoclinic ZrO₂(-111)", "note": "1s of C in BuSH, bonded to 2 H and 2 C; counted from free BuSH's C bonded to 2 H and 2 C (the mean of 2 such atoms, at 290.67 eV in r²SCAN); its sort is unchecked against measurements", "r²SCAN": -0.8, "HSE06": -0.78, "PBEsol": -0.84}, {"member": "bare monoclinic HfO₂(-111)", "note": "1s of C in BuSH, bonded to 2 H and 2 C; counted from free BuSH's C bonded to 2 H and 2 C (the mean of 2 such atoms, at 290.67 eV in r²SCAN); its sort is unchecked against measurements", "r²SCAN": -0.73, "HSE06": -0.73, "PBEsol": -0.78}], "agreement": {"margin": 0.1, "all methods": {"on_each_member's_sign": {"agree": 3, "disagree": 0}, "on_each_pair's_order": {"agree": 2, "disagree": 0, "too_close_to_tell": 1}}, "HSE06 against r²SCAN": {"on_each_member's_sign": {"agree": 3, "disagree": 0}, "on_each_pair's_order": {"agree": 2, "disagree": 0, "too_close_to_tell": 1}, "mean_difference": 0.0233, "mean_absolute_difference_as_percent_of_the_mean_size": 3.5, "mean_absolute_difference_in_changes_between_members_as_percent_of_their_mean_size": 14.7}, "PBEsol against r²SCAN": {"on_each_member's_sign": {"agree": 3, "disagree": 0}, "on_each_pair's_order": {"agree": 2, "disagree": 0, "too_close_to_tell": 1}, "mean_difference": -0.0567, "mean_absolute_difference_as_percent_of_the_mean_size": 8.5, "mean_absolute_difference_in_changes_between_members_as_percent_of_their_mean_size": 11.8}}}, {"quantity": "shift from free BuSH's C bonded to 3 H and C, in eV", "methods_and_checks": ["Plane-wave PAW DFT in VASP 6.6.1, as the difference of total energies with and without a core hole, corrected on a surface for the hole's periodic images. Each functional takes the same structure, which r²SCAN+rVV10 in our DFT code relaxed, mostly from a learned potential's proposal. Each element's binding energies are tied to one measured line, so the functionals' agreement on their size shows little, and it's their changes between members that test them. The runs have a frozen core, and on our test molecules r²SCAN's 2p shifts of Al, Si, P and S were on average 6 to 7% larger than all-electron PySCF's, by up to 0.6 eV, and some metals' were off by as large a share or more. A small shift whose initial- and final-state parts nearly cancel can be off by a larger one. A member with unlike atoms of an element gives the sort that its note names. Unless the quantity names an element, that atom can be of another element from one member to the next, as the one that binds comes first. Outside metals each face has its own zero, its vacuum level, so a change of binding energy between faces includes that of their potentials, and spectra wouldn't show it as it stands. Members can differ in their site and coverage, and their own records have the known errors."], "members": [{"member": "bare anatase TiO₂(101)", "note": "1s of C in BuSH, bonded to 3 H and C; counted from free BuSH's C bonded to 3 H and C; its sort is unchecked against measurements", "r²SCAN": -0.54, "HSE06": -0.5, "PBEsol": -0.61}, {"member": "bare monoclinic ZrO₂(-111)", "note": "1s of C in BuSH, bonded to 3 H and C; counted from free BuSH's C bonded to 3 H and C; its sort is unchecked against measurements", "r²SCAN": -0.94, "HSE06": -0.93, "PBEsol": -0.97}, {"member": "bare monoclinic HfO₂(-111)", "note": "1s of C in BuSH, bonded to 3 H and C; counted from free BuSH's C bonded to 3 H and C; its sort is unchecked against measurements", "r²SCAN": -0.88, "HSE06": -0.87, "PBEsol": -0.92}], "agreement": {"margin": 0.1, "all methods": {"on_each_member's_sign": {"agree": 3, "disagree": 0}, "on_each_pair's_order": {"agree": 2, "disagree": 0, "too_close_to_tell": 1}}, "HSE06 against r²SCAN": {"on_each_member's_sign": {"agree": 3, "disagree": 0}, "on_each_pair's_order": {"agree": 2, "disagree": 0, "too_close_to_tell": 1}, "mean_difference": 0.02, "mean_absolute_difference_as_percent_of_the_mean_size": 2.5, "mean_absolute_difference_in_changes_between_members_as_percent_of_their_mean_size": 7.5}, "PBEsol against r²SCAN": {"on_each_member's_sign": {"agree": 3, "disagree": 0}, "on_each_pair's_order": {"agree": 2, "disagree": 0, "too_close_to_tell": 1}, "mean_difference": -0.0467, "mean_absolute_difference_as_percent_of_the_mean_size": 5.9, "mean_absolute_difference_in_changes_between_members_as_percent_of_their_mean_size": 10.0}}}, {"quantity": "shift from the substrate's own line, of a surface atom that the species has changed, in eV", "methods_and_checks": ["Plane-wave PAW DFT in VASP 6.6.1, as the difference of total energies with and without a core hole, corrected on a surface for the hole's periodic images. Each functional takes the same structure, which r²SCAN+rVV10 in our DFT code relaxed, mostly from a learned potential's proposal. Each element's binding energies are tied to one measured line, so the functionals' agreement on their size shows little, and it's their changes between members that test them. The runs have a frozen core, and on our test molecules r²SCAN's 2p shifts of Al, Si, P and S were on average 6 to 7% larger than all-electron PySCF's, by up to 0.6 eV, and some metals' were off by as large a share or more. A small shift whose initial- and final-state parts nearly cancel can be off by a larger one. A member with unlike atoms of an element gives the sort that its note names. Unless the quantity names an element, that atom can be of another element from one member to the next, as the one that binds comes first. Outside metals each face has its own zero, its vacuum level, so a change of binding energy between faces includes that of their potentials, and spectra wouldn't show it as it stands. Members can differ in their site and coverage, and their own records have the known errors."], "members": [{"member": "bare anatase TiO₂(101)", "note": "2p3/2 of surface Ti bonded to 5 O, and to S of the species; its sort is unchecked against measurements", "r²SCAN": -0.15, "HSE06": -0.21, "PBEsol": -0.14}, {"member": "bare monoclinic ZrO₂(-111)", "note": "3d5/2 of surface Zr bonded to 6 O, and to S of the species; its sort is unchecked against measurements", "r²SCAN": 0.07, "HSE06": 0.09, "PBEsol": 0.05}, {"member": "bare monoclinic HfO₂(-111)", "note": "4f7/2 of surface Hf bonded to 6 O, and to S of the species; its sort is unchecked against measurements", "r²SCAN": 0.15, "HSE06": 0.18, "PBEsol": 0.13}], "agreement": {"margin": 0.1, "all methods": {"on_each_member's_sign": {"agree": 2, "disagree": 0, "too_close_to_tell": 1}, "on_each_pair's_order": {"agree": 2, "disagree": 0, "too_close_to_tell": 1}}, "HSE06 against r²SCAN": {"on_each_member's_sign": {"agree": 2, "disagree": 0, "too_close_to_tell": 1}, "on_each_pair's_order": {"agree": 2, "disagree": 0, "too_close_to_tell": 1}, "mean_difference": -0.00333, "mean_absolute_difference_as_percent_of_the_mean_size": 29.7, "mean_absolute_difference_in_changes_between_members_as_percent_of_their_mean_size": 30.0}, "PBEsol against r²SCAN": {"on_each_member's_sign": {"agree": 2, "disagree": 0, "too_close_to_tell": 1}, "on_each_pair's_order": {"agree": 2, "disagree": 0, "too_close_to_tell": 1}, "mean_difference": -0.01, "mean_absolute_difference_as_percent_of_the_mean_size": 13.5, "mean_absolute_difference_in_changes_between_members_as_percent_of_their_mean_size": 10.0}}}]}